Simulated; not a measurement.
{"formula": "Tl4SiSe4", "space_group": "C2/c", "property": "effective masses", "method": {"name": "r²SCAN+rVV10 without spin–orbit coupling or phonons, as the bare bands' conductivity masses, averaged over each edge's carriers at 300 K", "program": "The DFT code and BoltzTraP2 26.3.1", "known_error": "Without spin–orbit coupling, masses in compounds of Tl, Pb, Bi, Po or At can be far off, and in our tests on two lead chalcogenides were about four times the measured ones or more."}, "notes": ["A carrier's mass is the harmonic mean over directions.", "The distance to the next band is the least at one k-point, among the states within 0.1 eV of the edge.", "A density-of-states mass gives the effective density of states at 300 K, and can lie under the conductivity mass where a band isn't parabolic.", "Spin–orbit coupling on its heavy atoms can change the masses markedly.", "Coordinates of k are in the reciprocal axes of the conventional cell.", "The remaining notes are on the crystal's structure and ground state.", "The gap in r²SCAN+rVV10 is typically 20 to 30% too narrow, by our tests.", "With spin–orbit coupling a gap in r²SCAN+rVV10 is usually too narrow, so it needn't be nearer the real one than the gap without."], "caution": "The crystal's structure or ground state is in some doubt; see the notes after the results.", "structure": {"cell": {"a": 11.65, "b": 7.296, "c": 24.873, "beta": 99.76}, "sites": [["Tl", "4a", 0, 0, 0], ["Tl", "4e", 0, 0.1673, 0.25], ["Tl", "8f", 0.1096, 0.2202, 0.8209], ["Tl", "8f", 0.1916, 0.4606, 0.5006], ["Tl", "8f", 0.1914, 0.1303, 0.6648], ["Si", "8f", 0.063, 0.3786, 0.1235], ["Se", "8f", 0.0165, 0.3528, 0.5768], ["Se", "8f", 0.0981, 0.1987, 0.3811], ["Se", "8f", 0.1496, 0.4557, 0.2097], ["Se", "8f", 0.1953, 0.2238, 0.083]], "relaxed_in": "r²SCAN+rVV10", "starting_structure": "a calculated one from the Materials Project"}, "values": {"electron_mass_mₑ": 0.61, "electron_masses_by_direction_mₑ": {"along b": 0.34, "at 3° from a": 0.61, "at 3° from the normal to the ab plane": 3.1}, "electron_density_of_states_mass_mₑ": 1.1, "effective_density_of_conduction_states_at_300_K_per_cm3": 3e+19, "conduction_bottom_at": "zone-boundary point k = (0.5, 0.5, 0)", "distance_to_the_next_conduction_band_eV": 0.09, "hole_mass_mₑ": 1.2, "hole_masses_by_direction_mₑ": {"at 4° from c": 0.94, "along b": 1.1, "at 4° from the normal to the bc plane": 1.6}, "hole_density_of_states_mass_mₑ": 1.0, "effective_density_of_valence_states_at_300_K_per_cm3": 2.5e+19, "valence_top_at": "zone-boundary point k = (1, 0, 0)", "distance_to_the_next_valence_band_eV": 0.0}, "ground_state": {"method": "r²SCAN+rVV10", "program": "dft", "energy_above_hull_meV_per_atom": 0, "magnetic_order": "none"}, "notes_on_the_results": {"notes": ["The remaining notes are on the crystal's structure and ground state.", "The ground state's band edges weren't searched for again with spin–orbit coupling, so its gap with that may be too wide."]}, "run_times": {"this_property": ["r²SCAN+rVV10 single point with band energies, 6 runs (36 atoms, 12 k-points): from 23 s (bands at 23 k-points) to 5.1 min (bands at 320 k-points) on 16 vCPUs, summing to 15 min.", "BoltzTraP2, band interpolation and Boltzmann transport (36 atoms, 9 bands, 662 irreducible k-points): 15 s on 4 vCPUs (AMD EPYC).", "Together these used 4.0 vCPU-hours."]}}